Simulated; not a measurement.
{"formula": "Cr3IrB3", "space_group": "Cmcm", "property": "magnetic ground state among collinear orders", "method": {"name": "r²SCAN", "program": "dft", "known_error": "On metals of V to Ni other than oxides and halides in our tests, it told rightly whether a magnet has a net moment or is an antiferromagnet in 82 of 96, made strong magnets' net moments 14% too large on average, and gave moments to 13 of 22 that have no magnetic order. Its competing phases and elements may have used any of our builds. Put on one zero, their energies agreed within 0.13 meV per atom in nine of ten, but about one magnetic run in fifty ended in another state."}, "notes": ["The moments are spins alone, and a site's is that within a sphere whose radius is about 0.4 of its atom's shortest bond.", "A label such as Cr1 counts that element's sites, in the structure's order.", "The values with spin–orbit coupling rest on a further run, with no atom moved and the spins started along c. All the others leave it out.", "r²SCAN puts the magnetic metals Cr, Fe and Co too low in energy beside many of their compounds, so one that has been made can seem unstable, most of all where that element is among its competing phases.", "Plain r²SCAN's moments in the antiferromagnetic metals that we tested were about right where the measured ones are large, but 1 to 2 μB too high where those are about 2 μB or less. Plain r²SCAN also gives moments, small or large, to many metals that have no magnetic order."], "caution": "Some of these results are doubtful; see the notes after them.", "values": {"magnetic_order": "antiferromagnetic", "kind_of_order_is_decided_in_this_method": true, "net_moment_μB_per_formula_unit": 0.0, "site_moments_μB": {"Cr1": [0.98, -0.98], "Cr2": [2.08, -2.08], "B1": [0.04, -0.04]}, "with_spin_orbit": {"sizes_of_spin_moments_μB": {"Cr": {"from": 0.97, "to": 2.08}}}, "without_it_on_the_same_k_points": {"sizes_of_spin_moments_μB": {"Cr": {"from": 0.98, "to": 2.09}}}, "list_of_orders": [{"order": "the ground state's order (spins opposed in all of the Cr1–Cr2 pairs at 2.72 Å, all at 2.79 Å, none of the Cr2–Cr2 pairs at 2.95 Å, all at 3.14 Å and all at 4.43 Å)", "energy_meV_per_magnetic_atom": -40}, {"order": "spins opposed in all of the Cr2–Cr2 pairs at 2.95 Å, half at 3.14 Å and all at 4.43 Å (2.1 μB on only 2/3 of the Cr)", "energy_meV_per_magnetic_atom": -26}, {"order": "spins opposed in half of the Cr1–Cr2 pairs at 2.72 Å, all at 2.79 Å, 2/3 of the Cr2–Cr2 pairs at 2.95 Å, half at 3.14 Å and all at 4.43 Å", "energy_meV_per_magnetic_atom": -20}, {"order": "spins opposed in all of the Cr1–Cr2 pairs at 2.72 Å, all at 2.79 Å, none of the Cr2–Cr2 pairs at 2.95 Å, none at 3.14 Å and none at 4.43 Å", "energy_meV_per_magnetic_atom": 0}]}, "structure": {"cell": {"a": 2.892, "b": 8.418, "c": 11.337}, "sites": [["Cr", "4c", 0, -0.0006, 0.25], ["Cr", "8f", 0, 0.2823, 0.1183], ["Ir", "4a", 0, 0, 0], ["B", "4c", 0, 0.7056, 0.25], ["B", "8f", 0, 0.4136, 0.625]], "relaxed_in": "r²SCAN", "starting_structure": "a guess, made by putting other elements into a known structure and scaling its cell"}, "ground_state": {"method": "r²SCAN", "program": "dft", "energy_above_hull_meV_per_atom": 99}, "notes_on_the_results": {"notes": ["By their coarse meshes of k-points, the list's energies can be several meV off.", "Spins are opposed in all of the Cr1–Cr2 pairs at 2.77 Å and in all at 2.81 Å. The spins form alternating (001) layers, 1.5 to 2.7 Å apart.", "This is the lowest state found from 29 collinear starts. The list's distances and energies, per Cr, are from rougher runs with fewer k-points, on the structure relaxed from parallel spins. With the two compared states relaxed and with the full k-points, this state lies 56 meV per Cr below the state that parallel spins led to. Some spins of a parallel start turned over by themselves, so there is no relaxed parallel state to compare with. The list leaves out further states, from −3.0 up."]}}